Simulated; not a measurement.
{"formula": "Sc3Co6Si2", "space_group": "Im-3m", "property": "magnetocrystalline anisotropy and orbital moments", "method": {"name": "r²SCAN with spin–orbit coupling, by second variation with a local stand-in for r²SCAN's exchange–correlation kernel in the spins' response", "program": "dft", "known_error": "We haven't tested its orbital moments against measurements."}, "notes": ["Orbital moments are means over a site's atoms, within atomic spheres, in second variation, and positive where parallel to the atom's spin.", "The finest k-mesh has 125 points, with 166 empty bands and a smearing of 0.1 eV.", "The remaining notes are on the crystal's structure and ground state.", "r²SCAN puts the magnetic metals Cr, Fe and Co too low in energy beside many of their compounds, so one that has been made can seem unstable, most of all where that element is among its competing phases.", "r²SCAN can give a metal moments that are too large, or that the real one lacks, and can choose the wrong order."], "structure": {"cell": {"a": 8.443}, "sites": [["Sc", "12e", 0.2839, 0, 0], ["Co", "24h", 0, 0.3378, 0.3378], ["Si", "8c", 0.25, 0.25, 0.25]], "relaxed_in": "r²SCAN", "starting_structure": "a calculated one from the Alexandria database"}, "values": {"anisotropy_constant_MJ_per_m3": null, "spin_magnetisation_T": 0.51, "orbital_moments_μB": {"spins along a": {"Sc": -0.006, "Co": 0.057}}}, "ground_state": {"method": "r²SCAN", "program": "dft", "energy_above_hull_meV_per_atom": 20, "magnetic_order": "ferromagnetic"}, "notes_on_the_results": {"notes": ["Spin–orbit coupling is added to the collinear state by second variation. In r²SCAN the spin moments within atomic spheres are Sc −0.16, Co 1.31 μB.", "The crystal and its order are cubic, so to second order in the coupling no direction is favoured. The fourth-order constant that is left isn't calculated. In a metal it is usually some hundredths of a MJ/m³, but can be much more where an atom has a large orbital moment."]}, "run_times": {"this_property": ["r²SCAN single point with force-theorem magnetic anisotropy (22 atoms, 5×5×5 k-mesh, spin-polarised): 52 s on 16 vCPUs (Intel Xeon)."]}}